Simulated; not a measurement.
{"formula": "CaYIr2Al", "space_group": "Imm2", "property": "orbital make-up of the electronic states", "method": {"name": "r²SCAN, with Löwdin's projections of the states", "program": "our DFT code", "known_error": "In our tests on 61 crystals, our DFT code and VASP agreed within 0.05 eV on a centre and 1 point on a share nine times in ten, but another choice of orbitals often changes a share by 10 to 60% of itself, and typically moves a centre by 0.1 eV, or by 0.3 for an early metal's d and 0.7 for a metal's p."}, "notes": ["Our DFT code projects the states on free atoms' orbitals, made orthogonal by Löwdin's method, and our own script averages over energy, so counts and shares are approximate.", "A shell's centre is the mean energy of the middle 80% of its filled states, over all its element's atoms, and its marks are the means around their 10% and 90% points. Its count includes its share of the bonds, so a formally empty shell has one too.", "Energies are from the Fermi level, and states are counted down to −12 eV, or −17 for Y 4d and Al 3p. A shell may have gaps between its marks, so its centre is a mean and needn't be a level. Weight in a distant band can pull a mark far out, and the centre too.", "Densities of states are of both spins, and are converged to about 5%, except beside narrow peaks and in dips. Those at the Fermi level are averaged over about 0.1 eV, so beside a steep edge they take in its tail.", "The rest of the states lies in shells that aren't named, such as most elements' outer s, or in no orbital, as between the atoms. Most metals' empty p shells aren't projected on, so their neighbours' counts and shares take in part of that weight.", "The empty d shell of Ca is projected on for the shares, and not for the counts.", "The d shells of Ca and Y are wide enough to take in part of the neighbours' states, so their weight in the filled states and at the Fermi level can be too high.", "These states are calculated without spin–orbit coupling, which would split Ir 5d."], "structure": {"cell": {"a": 3.997, "b": 5.786, "c": 8.727}, "sites": [["Ca", "2a", 0, 0, 0], ["Y", "2a", 0, 0, 0.4005], ["Ir", "4d", 0, 0.2644, 0.705], ["Al", "2b", 0, 0.5, 0.203]], "relaxed_in": "r²SCAN", "starting_structure": "a calculated one from the Open Quantum Materials Database"}, "values": {"filled_shells": {"Y 4d": {"electrons_per_atom": 2.0, "centre_eV": -2.58, "lower_mark_eV": -4.9, "upper_mark_eV": -0.4}, "Ir 5d": {"electrons_per_atom": 8.3, "centre_eV": -2.52, "lower_mark_eV": -4.0, "upper_mark_eV": -1.1}, "Al 3p": {"electrons_per_atom": 2.2, "centre_eV": -3.25, "lower_mark_eV": -5.2, "upper_mark_eV": -0.7}}, "states_at_the_fermi_level_per_eV_per_atom": 0.51, "mean_states_per_eV_per_atom_in_ranges_from_the_fermi_level": {"−1.5 to 0 eV": 0.58, "−0.3 to 0 eV": 0.51, "0 to 0.3 eV": 0.41, "0 to 1.5 eV": 0.58}, "shares_at_the_fermi_level_percent": {"Ir 5d": 31, "Y 4d": 25, "Al 3p": 17, "Ca 3d": 7, "the rest": 20}, "states_at_the_fermi_level_per_eV_per_atom_of_its_element": {"Ca 3d": 0.19, "Y 4d": 0.63, "Ir 5d": 0.39, "Al 3p": 0.43}}, "ground_state": {"method": "r²SCAN", "program": "our DFT code", "energy_above_hull_meV_per_atom": 0, "magnetic_order": "none"}, "notes_on_the_results": {"notes": ["Within 1.5 eV of the Fermi level the density of states, per eV and atom and averaged over about 0.1 eV, is highest (0.84) at +1.15 eV. Within 1.5 eV of the Fermi level it is lowest (0.27) at +0.40 eV."]}, "run_times": {"this_property": ["Our DFT code, r²SCAN single point with density of states, 2 runs (5 atoms, 11×11×11 k-mesh, 20×20×20 k-mesh for the density of states): 38 to 41 s each on 16 vCPUs (AMD EPYC).", "Of these, the runs added for the analysis of the shells (methods run: r²SCAN) used 11 vCPU-minutes.", "Of these, the runs added for the analysis of the Fermi level (methods run: r²SCAN) used 10 vCPU-minutes.", "A calculation may also rest on runs that weren't added for it."]}}